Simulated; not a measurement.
{"formula": "TiCl2", "space_group": "P-3m1", "property": "electric field gradients and quadrupole couplings", "method": {"name": "r²SCAN+U+rVV10 (U = 1.4 eV on Ti)", "program": "dft", "known_error": "In our tests on 74 crystals, none a known magnet or with a U, 83 quadrupole couplings lay typically 10% from the measured ones, but small ones can be far off, and in four salts with nearly degenerate d orbitals Fe's Mössbauer splittings were mostly 1.6 to 3 times too large."}, "notes": ["The gradients are for atoms at rest. Vzz is the tensor's principal value of largest size. A coupling is the size of eQVzz/h, for the isotope's tabulated quadrupole moment Q (Stone, IAEA, INDC(NDS)-0833, 2021).", "The gradients are those of the magnetic state, whose order, uneven filling of the orbitals or slight distortion can give a site a gradient or an asymmetry that the structure's symmetry forbids. Where it makes a site's atoms differ, the largest is given. An NQR line leaves out the hyperfine field of that order, which would split it.", "The remaining notes are on the crystal's structure and ground state.", "In our tests on five chlorides and bromides, the gap in r²SCAN with a U was up to 1.5 eV too narrow.", "r²SCAN+U+rVV10 can choose the wrong magnetic order, or give one to a crystal that really has none."], "caution": "The crystal's structure or ground state is in some doubt; see the notes after the results.", "values": {"sites": {"Ti": {"Vzz_1e21_V_per_m2": 4.86, "asymmetry": 0.37, "isotope": "49Ti", "quadrupole_coupling_size_MHz": 29.0, "highest_NQR_line_MHz": 6.13}, "Cl": {"Vzz_1e21_V_per_m2": -0.9, "asymmetry": 0.62, "Vzz_axis": "along c", "isotope": "35Cl", "quadrupole_coupling_size_MHz": 1.77, "highest_NQR_line_MHz": 0.941}}}, "structure": {"cell": {"a": 3.705, "c": 5.792}, "sites": [["Ti", "1a", 0, 0, 0], ["Cl", "2d", "1/3", "2/3", 0.2416]], "relaxed_in": "r²SCAN+U+rVV10 (U = 1.4 eV on Ti)", "starting_structure": "a calculated one from the Materials Project"}, "ground_state": {"method": "r²SCAN+U+rVV10", "program": "dft", "energy_above_hull_meV_per_atom": 0, "magnetic_order": "antiferromagnetic", "kind_of_order_is_decided_in_this_method": false}, "notes_on_the_results": {"notes": ["By Löwdin's projections, Cl's p orbital along the axis of Vzz holds 1.85 electrons, and the two across it 1.84 each on average. These counts move charge from anions to cations, so they compare only between sites with like neighbours, and to about 0.03 electron. In our tests an imbalance of under 0.2 electron followed the gradient poorly.", "The remaining notes are on the crystal's structure and ground state.", "The crystal's relaxation moved far from the starting structure.", "The lowest calculated mixture of competing phases rests on the fitted energy of Ti, with which that metal's compounds are usually off by 0.1 eV for each of its atoms, and seldom by over 0.3. Alloys and other metal-rich compounds of Ti are left out in r²SCAN+U+rVV10, and one of them might lower the mixture.", "The magnetic order is undecided, since the states that were compared may fill their orbitals differently.", "In its magnetic order, a distortion strains the crystal by up to 0.6%, which is averaged out in the structure that is given.", "The electrons with a U may settle in several states, and this is the lowest that a search found in this cell."]}, "run_times": {"this_property": ["r²SCAN+U+rVV10 single point with electric field gradients (6 atoms, 280 k-points, spin-polarised): 14 s on 16 vCPUs (AMD EPYC).", "r²SCAN+U+rVV10 single point (6 atoms, 280 k-points, spin-polarised): 17 s on 16 vCPUs (AMD EPYC).", "Together these used 8.3 vCPU-minutes."]}}